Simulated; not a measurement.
{"formula": "ZnS", "space_group": "P6_3mc", "property": "point defect", "of": {"defect": "interstitial Zn"}, "method": {"name": "r²SCAN supercell at one k-point, searched from several starting structures in PBEsol, corrected for its size, and set against HSE06's band edges", "program": "VASP 6.6.1, with our DFT code for the band edges and the permittivity, and pydefect 0.10.1 for the correction", "known_error": "This sort of defect wasn't checked systematically, but donors' levels deeper than 0.1 eV were 0.4 eV from measured ones on average, and anion vacancies' 0.6 eV; formation energies were 0.5 eV off for Schottky and Frenkel pairs, nearly all in halides, and a like calculation of neutral oxygen vacancies was 0.8 eV off."}, "notes": ["Charges from +2 to 0 were calculated, in a supercell of 112 atoms whose images lie 10.1 Å apart. There, at one mean-value k-point, away from Γ, VASP relaxed nine defect structures with PBEsol, and then, with r²SCAN, the best at each charge that the defect held. A relaxation stops, often at its first step in the second functional, once it is predicted to gain under 4 meV more in the first or 8 meV in the second, and that gain is counted. One that runs out of steps may have up to 50 meV left. The size correction (after Kumagai and Oba) uses a static permittivity of 8.5 to 8.6 by axis.", "The remaining notes are on the crystal's structure and ground state.", "The gap in r²SCAN is typically 20 to 30% too narrow, by our tests."], "caution": "Some of these results are doubtful; see the notes after them.", "structure": {"cell": {"a": 3.81, "c": 24.913}, "sites": [["Zn", "2a", 0, 0, 0], ["Zn", "2b", "1/3", "2/3", 0.1249], ["Zn", "2b", "1/3", "2/3", 0.3751], ["Zn", "2b", "1/3", "2/3", 0.75], ["S", "2a", 0, 0, 0.0937], ["S", "2b", "1/3", "2/3", 0.2186], ["S", "2b", "1/3", "2/3", 0.4688], ["S", "2b", "1/3", "2/3", 0.8438]], "relaxed_in": "r²SCAN", "starting_structure": "a measured one from the Crystallography Open Database"}, "values": {"host_band_gap_eV": 3.39, "stable_charges": [2, 1, 0], "further_charges_may_be_stable": true, "transition_levels": [{"charges": "+2/+1", "above_valence_band_eV": 2.28, "below_conduction_band_eV": 1.11}, {"charges": "+1/0", "above_valence_band_eV": 2.38, "below_conduction_band_eV": 1.01}], "formation_energy_with_fermi_level_at_valence_band_top_eV": {"+2": -1.28, "+1": 0.99, "0": 3.37}, "formation_energy_with_fermi_level_in_mid_gap_eV": 2.1, "growth_for_these_energies": {"favours_the_defect": "most", "chemical_potentials_from_elements_at_0_K_eV": {"Zn": 0.0}, "in_equilibrium_with": ["elemental Zn"]}, "opposite_growth": {"chemical_potentials_from_elements_at_0_K_eV": {"Zn": -1.96}, "in_equilibrium_with": ["elemental S"], "adds_to_formation_energy_eV": 1.96}, "unpaired_electrons": {"+2": 0, "+1": 1, "0": 0}, "capture_of_a_carrier": {"charge_before": 1, "captures": "hole", "zero_phonon_line_eV": 2.28, "relaxation_energy_eV": 0.83, "mean_phonon_energy_meV": null, "huang_rhys_factor": null, "classical_barrier_to_nonradiative_capture_eV": null, "emission_peak_if_radiative_eV": 1.44, "emission_width_at_300_K_eV": 0.51}}, "ground_state": {"method": "r²SCAN", "program": "our DFT code", "energy_above_hull_meV_per_atom": 0, "magnetic_order": "none"}, "notes_on_the_results": {"notes": ["Aligned by the mean electrostatic potential, HSE06's valence-band top lies 0.46 eV below r²SCAN's, and its conduction-band bottom 0.20 eV above r²SCAN's, whose gap is 2.72 eV with the supercell's settings. Unless it is said below, a deep level stays put while those edges move, so its depth changes by that edge's shift.", "At a charge of +2, it has 4 S at 2.33 Å. At a charge of +1, with one unpaired electron and 44% of the atoms' spin on one Zn, it has 3 S at 2.48 Å and 6 Zn at 2.65 to 3.00 Å. At a charge of 0, it has 6 Zn at 2.54 to 2.93 Å and 3 S at 2.60 Å.", "At a charge of +1 the defect can capture a hole from the valence-band top, which frees 2.28 eV. The atoms then rearrange, by 23.5 amu^½ Å in mass-weighted distance, and give 0.83 eV to phonons, so the emission peaks at 1.44 eV. Of that relaxation, 0.08 eV is the correction for the cell's size, mostly for the ions' polarisation beyond it. The motion and its forces are only those within the cell. An atom moves by 1.5 Å or more, so that distance is too long if a like site lies nearer. By the forces that set off that motion, the phonons' mean energy is 25 meV, and so the Huang–Rhys factor is 33. That makes the band 0.34 eV wide at half its height in the cold, and 0.51 eV at 300 K. The two states' parabolas cross 0.62 eV up, which is the classical barrier to capture without light. Any error in HSE06's gap passes into these energies. One pair of parabolas doesn't describe so long a move, so the phonons' energy, the Huang–Rhys factor and the barrier can't be trusted. In our tests in GaN, this method's emission peaks were 0.15 to 0.9 eV too low.", "No run was made at a negative charge, since the search stops where PBEsol shows no level of the defect's own for more electrons, so such a state isn't ruled out.", "With the Fermi level less than 0.64 eV above the valence-band top its energy is below zero, so it would form until it had pushed the Fermi level back.", "The charge +1 is stable by only 0.05 eV, which is within this method's error, so it may not be stable at all. Each charge's spin was chosen in PBEsol, at a k-point that splits degenerate levels, so a higher one may be the true one. Only its likeliest places were calculated, so a lower one may have been missed. Only the nearest neighbours are listed, so longer bonds may be left out. HSE06 often makes so wide a gap too narrow, by a few tenths of an eV or, in the widest, by over 2 eV, so levels may lie further from one edge or both than is given, and one just inside the true gap may be missed. The edges' error also passes into the formation energies of charged states, and of those with a shallow or localised carrier.", "Another form of this crystal is 1 meV per atom lower, so this one may be unstable to a distortion that this supercell can't hold."]}, "run_times": {"this_property": ["Our DFT code, r²SCAN single point (16 atoms, 36 k-points): 8 s on 4 vCPUs (Intel Xeon 6975P-C).", "Our DFT code, HSE06 single point (16 atoms, 36 k-points): 28 s on 16 vCPUs (AMD EPYC).", "Our DFT code, r²SCAN single point with band energies (16 atoms, 128 k-points, bands at 4 k-points): 19 s on 4 vCPUs (Intel Xeon 6975P-C).", "Our DFT code, r²SCAN DFPT Γ-point phonons, permittivity and Born charges with their ground state (16 atoms, 98 k-points, further k-points of its own for the field's response): 97 s on 16 vCPUs (AMD EPYC).", "pydefect, finite-size charge corrections, 10 runs: 2 to 3 s each on 4 vCPUs, summing to 29 s.", "Its runs, timed or not, include those on the perfect crystal, and any on an element, but not those behind its hull of competing phases."]}}